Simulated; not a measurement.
{"formula": "CaAlCmO4", "space_group": "I4mm", "property": "relaxed structure and formation energy", "method": {"name": "r²SCAN", "program": "dft", "known_error": "On compounds of Pa to Cm in our tests, with or without rVV10, it missed over 50 measured formation enthalpies by 0.07 to 0.08 eV per atom and 147 volumes by 2.2% on average."}, "notes": ["DFT took every step of the relaxation. No distortion of lower symmetry was looked for, except any that an order of spins or orbitals brings, so the crystal may be unstable against one.", "The values with spin–orbit coupling rest on a further run, with no atom moved and the spins started along c. All the others leave it out. With Pa to Cm we haven't tested the coupling's effect on the formation energy against measurement, and it can differ much between functionals and between programs.", "The hull is built from a list of measured and predicted phases of these elements, in the same method. Most of those were relaxed by a learned potential and then loosely by DFT, which in a few left the potential's cell as it was.", "In our tests the cohesive energies of Th to Cm missed by up to 1 eV per atom.", "The density takes Cm's mass number as 247.", "A label such as O1 counts that element's sites, in the structure's order.", "Our list of phases has no other structure of this formula, so none was compared.", "Nearly all the compounds of Cm from which the hull is built are copies of like elements' compounds, so a missing competing phase is likelier than usual.", "Curium has no stable isotope, so this crystal is radioactive.", "Its gap is called direct or indirect in the zone of the magnetic cell, which is twice as large as the crystal's primitive cell and folds its bands.", "The gap in r²SCAN is typically 20 to 30% too narrow, by our tests.", "With spin–orbit coupling a gap in r²SCAN is usually too narrow, so it needn't be nearer the real one than the gap without.", "r²SCAN can choose the wrong magnetic order, or give one to a crystal that really has none."], "values": {"formation_energy_eV_per_atom": -3.402, "energy_above_hull_meV_per_atom": 0, "cohesive_energy_eV_per_atom": 6.38, "band_gap_eV": 3.43, "gap_is_direct": false, "least_direct_gap_eV": 3.49, "density_g_per_cm3": 7.71, "volume_Å3_per_atom": 11.63, "magnetic_order": "antiferromagnetic", "kind_of_order_is_decided_in_this_method": true, "net_moment_μB_per_formula_unit": 0.0, "formation_energy_with_spin_orbit_eV_per_atom": -3.391, "band_gap_with_spin_orbit_eV": 3.07, "dimensions_of_bonding": 3, "is_polar": true, "nearest_neighbours_Å": {"Al–O": 1.84, "Ca–O": 2.29, "Cm–O": 2.31}, "neighbours": {"Ca": "9 O (1 at 2.29, 4 at 2.54 and 4 at 2.61 Å)", "Al": "6 O (4 at 1.84, 1 at 1.90 and 1 at 2.13 Å) [AlO₆ octahedron, uneven bonds, angles 86 to 94°]", "Cm": "9 O (1 at 2.31, 4 at 2.49 and 4 at 2.61 Å)", "O1": "1 Al at 2.13 Å, 1 Ca at 2.29 Å and 4 Cm at 2.61 Å", "O2": "1 Al at 1.90 Å, 1 Cm at 2.31 Å and 4 Ca at 2.61 Å", "O3": "2 Al at 1.84 Å (172° apart), 2 Cm at 2.49 Å and 2 Ca at 2.54 Å"}, "shortest_distances_of_other_pairs_Å": {"Ca–Al": 3.06, "Al–Cm": 3.17, "Ca–Cm": 3.44, "Ca–Ca": 3.67, "Al–Al": 3.67, "Cm–Cm": 3.67}, "lowest_mixture_of_other_formulas": [{"formula": "AlCmO3", "space_group": "R-3c", "share_of_atoms": 0.714, "formation_energy_eV_per_atom": -3.473, "structure_is_by_analogy": true}, {"formula": "CaO", "space_group": "Fm-3m", "share_of_atoms": 0.286, "formation_energy_eV_per_atom": -3.219, "structure_is_from": "the Materials Project"}], "energy_above_that_mixture_meV_per_atom": -2}, "structure": {"cell": {"a": 3.673, "c": 12.073}, "sites": [["Ca", "2a", 0, 0, 0], ["Al", "2a", 0, 0, 0.3659], ["Cm", "2a", 0, 0, 0.715], ["O", "2a", 0, 0, 0.1898], ["O", "2a", 0, 0, 0.5235], ["O", "4b", 0, 0.5, 0.3548]], "relaxed_in": "r²SCAN", "before_relaxation": {"source": "a guess, made by putting other elements into another crystal's structure, with its cell estimated from like compounds, by learned potentials and a fit to DFT's volumes", "space_group": "I4mm", "cell": {"a": 3.668, "c": 12.069}, "sites": [["Ca", "2a", 0, 0, 0], ["Al", "2a", 0, 0, 0.3639], ["Cm", "2a", 0, 0, 0.715], ["O", "2a", 0, 0, 0.189], ["O", "2a", 0, 0, 0.5239], ["O", "4b", 0, 0.5, 0.3525]]}}, "notes_on_the_results": {"notes": ["Through its 9 O, Ca shares faces with 4 Ca, 4 Al and 1 Cm, edges with 4 Cm, and corners with 4 Ca, 1 Al and 4 Cm. Through its 6 O, Al shares faces with 4 Ca and 4 Cm, and corners with 1 Ca, 4 Al (Al–O–Al 172°) and 1 Cm. Through its 9 O, Cm shares faces with 1 Ca, 4 Al and 4 Cm, edges with 4 Ca, and corners with 4 Ca, 1 Al and 4 Cm.", "The formation energy is relative to fcc Ca, fcc Al, antiferromagnetic distorted double hcp Cm and O₂ molecules.", "The relaxed crystal is itself among the listed phases, one built by analogy with a form of CaSmAlO₄."]}, "run_times": {"relaxation_and_ground_state": ["r²SCAN single point, 7 runs (spin-polarised): from 9 s (7 atoms, 64 k-points, light settings) to 47 s (7 atoms, 512 k-points) on 4 vCPUs (Intel Xeon), summing to 2.1 min.", "r²SCAN single point (14 atoms, 256 k-points, spin-polarised): 19 s on 16 vCPUs (Intel Xeon).", "r²SCAN relaxation (7 atoms, 147 k-points, spin-polarised, 8 steps): 73 s on 4 vCPUs (Intel Xeon).", "r²SCAN single point with band energies, 2 runs (14 atoms, 256 k-points, spin-polarised): 10 s (bands at 20 k-points) and 31 s (bands at 85 k-points) on 16 vCPUs.", "r²SCAN single point with band energies (14 atoms, 36 k-points, bands at 11 k-points, spin-polarised): 26 s on 4 vCPUs (Intel Xeon).", "r²SCAN+SOC single point with band energies, 2 runs (14 atoms, 36 k-points): 47 s (bands at 11 k-points) and 98 s (with a search for the band edges over many further k-points) on 16 vCPUs (Intel Xeon).", "Together these used 70 vCPU-minutes."]}}